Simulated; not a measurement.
{"formula": "CdZnTe2", "space_group": "P-4m2", "property": "point defect", "of": {"defect": "Tb on Cd's site"}, "method": {"name": "r²SCAN+rVV10 supercell at one k-point, searched from several starting structures in PBEsol, corrected for its size, and set against HSE06's band edges, with the 4f electrons of Tb held in the core, as many as Tb³⁺ has", "program": "VASP 6.6.1, with our DFT code for the band edges and the permittivity, and pydefect 0.10.1 for the correction", "known_error": "This sort of defect wasn't checked systematically, but donors' levels deeper than 0.1 eV were 0.4 eV from measured ones on average, and anion vacancies' 0.6 eV; any level at which the 4f shell of Tb gains or loses an electron is missing, and so is any charge that needs one; formation energies were 0.5 eV off for Schottky and Frenkel pairs, nearly all in halides, and a like calculation of neutral oxygen vacancies was 0.8 eV off."}, "notes": ["Charges from +1 to −3 were calculated, in a supercell of 48 atoms whose images lie 11.8 Å apart. There, at one mean-value k-point, away from Γ, VASP relaxed 18 defect structures with PBEsol, and then, with r²SCAN+rVV10, the best at each charge that the defect held. A relaxation stops, often at its first step in the second functional, once it is predicted to gain under 4 meV more in the first or 8 meV in the second, and that gain is counted. One that runs out of steps may have up to 50 meV left. The size correction (after Kumagai and Oba) uses a static permittivity of 10.4 to 10.6 by axis.", "The 4f electrons of Tb are held in the core, so any band edge, level or trapping that they would bring is left out.", "A DX centre isn't ruled out, since the search has missed that deep state of charge −1 in other such donors. Only the nearest neighbours are listed, so longer bonds may be left out.", "The remaining notes are on the crystal's structure and ground state.", "The gap in r²SCAN+rVV10 is typically 20 to 30% too narrow, by our tests.", "With spin–orbit coupling a gap in r²SCAN+rVV10 is usually too narrow, so it needn't be nearer the real one than the gap without."], "caution": "Some of these results are doubtful; see the notes after them.", "values": {"host_band_gap_eV": 1.82, "stable_charges": [1, 0], "transition_levels": [{"charges": "+1/0", "above_valence_band_eV": 1.8, "below_conduction_band_eV": 0.01, "kind": "shallow donor"}], "formation_energy_with_fermi_level_at_valence_band_top_eV": {"+1": 0.33, "0": 2.14, "-1": 4.22}, "formation_energy_with_fermi_level_in_mid_gap_eV": 1.24, "growth_for_these_energies": {"favours_the_defect": "most", "chemical_potentials_from_elements_at_0_K_eV": {"Tb": -2.66, "Cd": 0.0}, "in_equilibrium_with": ["the phases into which the crystal would decompose, in its place", "elemental Cd", "solid ZnTe from the Materials Project", "solid Tb₂Te₃ from the Materials Project"]}}, "structure": {"cell": {"a": 4.436, "c": 6.346}, "sites": [["Cd", "1a", 0, 0, 0], ["Zn", "1c", 0.5, 0.5, 0.5], ["Te", "2g", 0, 0.5, 0.2705]], "relaxed_in": "r²SCAN+rVV10", "starting_structure": "an ordered model of a disordered alloy, made by putting other elements into a structure from the Materials Project or the Crystallography Open Database and relaxing it with the learned potential PET-OMat"}, "ground_state": {"method": "r²SCAN+rVV10", "program": "our DFT code", "energy_above_hull_meV_per_atom": 12, "magnetic_order": "none"}, "notes_on_the_results": {"notes": ["Aligned by the mean electrostatic potential, HSE06's valence-band top lies 0.24 eV below r²SCAN+rVV10's, and its conduction-band bottom 0.21 eV above r²SCAN+rVV10's, whose gap is 1.37 eV with the supercell's settings. These values leave out spin–orbit coupling, which narrows the ground state's gap by 0.27 eV. Unless it is said below, a deep level stays put while those edges move, so its depth changes by that edge's shift.", "The level (+1/0) is shallow: no deeper state of its electron was found by a search that began in PBEsol, and a hydrogen-like model with a calculated band mass of 0.12 free-electron masses binds it by roughly 0.015 eV. No negative state was found to be stable in the gap (though the crossing (+1/−1) lies only 0.13 eV inside the conduction band).", "At a charge of +1, it has 4 Te at 2.93 Å, where Cd had 4 Te at 2.80 Å.", "At a charge of −1 it or the atoms near it can rearrange, but the best such structure that was found misses being stable by 0.27 eV where it comes nearest: it has 1 Cd at 2.94 Å and 4 Te at 2.94 to 2.99 Å, where Cd had 4 Te at 2.80 Å, and lies 0.3 Å off the site, and one Cd atom has moved 1.7 Å towards the defect's site.", "These energies put the crystal 12 meV per atom above its competing phases of other formulas, which is within the functional's error, so it is taken as level with them, which narrows the chemical potentials' range or fixes them.", "With the Fermi level at the valence-band top, the formation energy is 6.56 eV at a charge of −2 and 8.85 eV at −3. By these runs those charges are never stable, and in a larger cell the defect may not keep them.", "The remaining notes are on the crystal's structure and ground state.", "Another structure of this formula, one from the Materials Project in space group I-42d, lies 8 meV per atom below the crystal."]}, "run_times": {"this_property": ["Our DFT code, r²SCAN single point, 2 runs (4 atoms): 5 s (72 k-points) and 7 s (294 k-points) on 4 vCPUs (AMD EPYC).", "Our DFT code, r²SCAN single point with band energies, 3 runs (4 atoms): from 4 s (72 k-points, bands at 13 k-points) to 10 s (72 k-points, bands at 66 k-points) on 4 vCPUs (AMD EPYC), summing to 18 s.", "Our DFT code, HSE06 single point with band energies (4 atoms, 108 k-points, bands at 2 k-points): 22 s on 16 vCPUs (Intel Xeon).", "Our DFT code, r²SCAN DFPT Γ-point phonons, permittivity and Born charges with their ground state (4 atoms, 245 k-points, 700-point k-mesh for the density and further k-points of its own for the field's response): 1.8 min on 4 vCPUs (Intel Xeon Platinum 8375C).", "pydefect, finite-size charge corrections, 25 runs: 1 to 3 s each on 4 vCPUs, summing to 53 s.", "Its runs, timed or not, include those on the perfect crystal, and any on an element, but not those behind its hull of competing phases."]}}